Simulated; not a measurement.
{"material": "amorphous Si₀.₈Ta₀.₂O₂.₁ on GaSb", "family": "amorphous insulators on silicon, germanium and other cubic channels", "design": {"channel": "GaSb", "host": "Si", "guest": "Ta", "share": 0.2, "nitrogen": 0}, "what": "one cell of amorphous Si₀.₈Ta₀.₂O₂.₁", "formula": "Ta8O84Si32", "method": "Quenched from the melt with the learned potential PET-MAD, which also gave the vibrations, and relaxed with its cell in r²SCAN (our DFT code). The gap with vibrations is from one snapshot, so its difference from the gap at rest is noisy. A gap is at Γ. It passes over one filled level for every 20 anions, and up to as many empty ones that are spread over fewer than ten atoms. The optical permittivity is from r²SCAN in VASP.", "check_against_measurements": {"summary": "This method failed its check, against internal photoemission from one group on 12 channels and photoemission from seven groups on silicon. Between channels, a change in the insulator's conduction edge over the channel's valence edge was 0.68 eV off (root mean square), where 0.5 was allowed and predicting no change gives 0.70. A change of insulator was 0.69 eV off for electrons, against 0.64, and 0.87 for holes, against 0.92. Without silica, both were about twice as far off as predicting no change. Against internal photoemission, the conduction edges of insulators other than silica lay 0.5 eV too low on silicon, on average, and 0.5 eV too high on germanium. Barriers for holes were 0.7 eV too high on average, and Al₂O₃'s and HfO₂'s on silicon 0.9 to 2.3 eV too high. Nine of the alloy channels weren't compared, SiGe among them. The channel's gap, which the barrier for electrons subtracts, is unchecked, as are the density, the permittivity and the bonds.", "properties": {}}, "caveats": ["By our own rule, a cell is partly crystallised if its cations' strongest Bragg peak is over half a perfect crystal's. Glassy ones have 0.15 to 0.4 of it, and some lie between.", "The hybrid's gaps of these glasses can miss those of real films by about 2 eV either way. Silica's is 9.9 eV against a measured 8.9 (Afanas'ev and Stesmans, 2000)."], "quench_ps": 13.8, "partly_crystallised": false, "density_g_cm3": 3.104, "optical_permittivity_zz": 2.346, "gap_ev": {"r2scan": 4.8, "hse06": 6.04, "dielectric_dependent_pbe0": 8.652, "dielectric_dependent_pbe0_with_vibrations": 8.349}, "cations": {"Si": {"anions_around": 4.0, "median_bond_angstrom": 1.619}, "Ta": {"anions_around": 5.125, "median_bond_angstrom": 1.912}}, "largest_force_left_ev_angstrom": 0.042, "structure_from_learned_potential": {"lattice_angstrom": [[12.403, 0.0, 0.0], [0.0, 12.403, 0.0], [0.0, 0.0, 12.403]], "sites_fractional": [["Si", 0.9147, 0.5862, 0.4005], ["O", 0.5868, 0.2334, 0.5812], ["O", 0.6322, 0.6422, 0.7299], ["O", 0.0309, 0.0638, 0.835], ["Ta", 0.3688, 0.3844, 0.7086], ["Si", 0.6134, 0.6467, 0.8582], ["O", 0.7462, 0.9714, 0.8756], ["O", 0.226, 0.4828, 0.0502], ["Si", 0.6387, 0.2491, 0.0652], ["Si", 0.2899, 0.2526, 0.2244], ["Ta", 0.3006, 0.1778, 0.8519], ["O", 0.8922, 0.1691, 0.1833], ["O", 0.0656, 0.8442, 0.3697], ["O", 0.5488, 0.5349, 0.1205], ["O", 0.9705, 0.3181, 0.5542], ["Si", 0.876, 0.4082, 0.5799], ["Si", 0.8519, 0.8482, 0.6025], ["O", 0.0635, 0.477, 0.8427], ["Si", 0.7642, 0.9278, 0.9973], ["Ta", 0.3617, 0.7704, 0.1696], ["O", 0.8755, 0.8967, 0.4862], ["Ta", 0.2631, 0.3382, 0.0286], ["O", 0.2998, 0.5266, 0.7478], ["O", 0.1892, 0.2241, 0.9491], ["O", 0.3871, 0.8122, 0.0217], ["O", 0.705, 0.2595, 0.4028], ["O", 0.762, 0.2466, 0.0253], ["O", 0.9084, 0.5779, 0.067], ["O", 0.5312, 0.166, 0.3392], ["O", 0.8633, 0.7023, 0.4158], ["O", 0.2764, 0.5222, 0.2584], ["O", 0.7108, 0.6774, 0.1429], ["O", 0.1053, 0.5425, 0.5981], ["Si", 0.9576, 0.6135, 0.1849], ["O", 0.7409, 0.7789, 0.6098], ["O", 0.3433, 0.2285, 0.7167], ["O", 0.2996, 0.9051, 0.204], ["O", 0.5092, 0.7268, 0.1898], ["O", 0.1204, 0.6924, 0.757], ["Si", 0.5782, 0.1088, 0.6225], ["Ta", 0.4331, 0.916, 0.6733], ["O", 0.0958, 0.1179, 0.6486], ["O", 0.57, 0.3461, 0.0108], ["O", 0.8995, 0.5401, 0.2788], ["Si", 0.9553, 0.4084, 0.8116], ["Si", 0.857, 0.4638, 0.0324], ["O", 0.3735, 0.2899, 0.1242], ["Si", 0.1157, 0.0271, 0.7431], ["Si", 0.6525, 0.1949, 0.302], ["Ta", 0.9292, 0.8343, 0.3457], ["O", 0.8722, 0.43, 0.9062], ["O", 0.3778, 0.162, 0.4811], ["O", 0.5496, 0.0383, 0.5127], ["O", 0.4175, 0.9948, 0.3474], ["O", 0.686, 0.0716, 0.683], ["Si", 0.5687, 0.5493, 0.4288], ["O", 0.5292, 0.7424, 0.8823], ["O", 0.9904, 0.2805, 0.7909], ["Si", 0.6034, 0.472, 0.0195], ["Si", 0.7797, 0.0286, 0.7626], ["O", 0.3801, 0.8645, 0.8074], ["O", 0.7938, 0.0227, 0.0794], ["O", 0.9081, 0.4532, 0.6989], ["O", 0.1381, 0.7453, 0.5577], ["Si", 0.2067, 0.5628, 0.1547], ["Si", 0.4681, 0.088, 0.4221], ["O", 0.9135, 0.367, 0.1009], ["Si", 0.49, 0.0571, 0.015], ["Si", 0.8823, 0.2424, 0.0765], ["O", 0.6005, 0.6366, 0.5204], ["O", 0.6256, 0.586, 0.3156], ["O", 0.8496, 0.9457, 0.6925], ["O", 0.5921, 0.1344, 0.026], ["O", 0.0456, 0.6014, 0.4117], ["O", 0.7298, 0.4709, 0.0491], ["O", 0.2566, 0.6768, 0.1156], ["O", 0.2884, 0.1227, 0.2374], ["Si", 0.9541, 0.167, 0.8545], ["Si", 0.6283, 0.7158, 0.6207], ["O", 0.1074, 0.9042, 0.7062], ["O", 0.72, 0.0877, 0.2726], ["O", 0.7619, 0.3483, 0.5863], ["O", 0.846, 0.8219, 0.011], ["O", 0.9423, 0.7372, 0.2149], ["Si", 0.5991, 0.6313, 0.1956], ["O", 0.1885, 0.2576, 0.493], ["Si", 0.3291, 0.5925, 0.3578], ["Si", 0.7393, 0.7448, 0.0348], ["O", 0.9499, 0.7713, 0.6496], ["Si", 0.1341, 0.6288, 0.4998], ["O", 0.5045, 0.4077, 0.7218], ["Si", 0.362, 0.0154, 0.2309], ["O", 0.6392, 0.2674, 0.1947], ["O", 0.327, 0.9221, 0.5838], ["O", 0.6613, 0.8537, 0.0374], ["O", 0.5123, 0.9563, 0.9376], ["Si", 0.8269, 0.0557, 0.2028], ["O", 0.3993, 0.1258, 0.9487], ["O", 0.8901, 0.9622, 0.2615], ["Si", 0.6596, 0.3194, 0.5108], ["O", 0.5337, 0.8076, 0.6309], ["O", 0.3364, 0.3432, 0.8865], ["O", 0.7221, 0.6735, 0.9264], ["O", 0.4416, 0.5446, 0.4002], ["Ta", 0.0992, 0.2657, 0.6114], ["O", 0.4496, 0.029, 0.1346], ["O", 0.2509, 0.5923, 0.461], ["O", 0.0824, 0.5744, 0.1784], ["Si", 0.4527, 0.8412, 0.9153], ["O", 0.8412, 0.1383, 0.7985], ["O", 0.2328, 0.0531, 0.7957], ["Si", 0.3177, 0.2769, 0.4665], ["O", 0.1831, 0.2947, 0.1611], ["O", 0.3395, 0.7134, 0.3125], ["O", 0.3195, 0.3077, 0.3388], ["O", 0.8731, 0.4995, 0.4896], ["Ta", 0.1525, 0.5442, 0.7391], ["O", 0.4835, 0.0626, 0.7014], ["O", 0.3575, 0.3675, 0.5509], ["Si", 0.0777, 0.7834, 0.6672], ["O", 0.5728, 0.5325, 0.9079], ["O", 0.1688, 0.3663, 0.6945], ["O", 0.9555, 0.1936, 0.9804], ["O", 0.6005, 0.4288, 0.4712]]}, "structure_after_r2scan": {"lattice_angstrom": [[13.231, 0.223, -0.253], [0.223, 12.274, -0.11], [-0.253, -0.11, 12.164]], "sites_fractional": [["Si", 0.9452, 0.5769, 0.3973], ["O", 0.6086, 0.2523, 0.5829], ["O", 0.6321, 0.6502, 0.7196], ["O", 0.027, 0.0553, 0.8498], ["Ta", 0.3518, 0.362, 0.7321], ["Si", 0.6085, 0.6504, 0.8478], ["O", 0.7412, 0.9759, 0.8795], ["O", 0.2099, 0.4877, 0.0507], ["Si", 0.6363, 0.2452, 0.0529], ["Si", 0.2944, 0.2586, 0.2324], ["Ta", 0.282, 0.1605, 0.8689], ["O", 0.8734, 0.1736, 0.1978], ["O", 0.0559, 0.8455, 0.3734], ["O", 0.5579, 0.5346, 0.1014], ["O", 0.9752, 0.2923, 0.5512], ["Si", 0.8932, 0.3961, 0.5703], ["Si", 0.8499, 0.8366, 0.6063], ["O", 0.0626, 0.4651, 0.8501], ["Si", 0.7569, 0.9307, 0.0027], ["Ta", 0.3643, 0.7737, 0.1503], ["O", 0.8721, 0.89, 0.4918], ["Ta", 0.2491, 0.341, 0.0375], ["O", 0.2857, 0.5067, 0.772], ["O", 0.1805, 0.2196, 0.9603], ["O", 0.3777, 0.8161, 0.9975], ["O", 0.6991, 0.2748, 0.392], ["O", 0.7541, 0.2387, 0.0246], ["O", 0.904, 0.5762, 0.0626], ["O", 0.5334, 0.1769, 0.3418], ["O", 0.8904, 0.6918, 0.4204], ["O", 0.2651, 0.5392, 0.2588], ["O", 0.6995, 0.6815, 0.1449], ["O", 0.1361, 0.5332, 0.5931], ["Si", 0.9607, 0.6194, 0.1766], ["O", 0.7486, 0.7646, 0.6001], ["O", 0.3079, 0.2075, 0.7276], ["O", 0.3209, 0.9153, 0.1927], ["O", 0.5035, 0.7279, 0.1647], ["O", 0.1094, 0.675, 0.7633], ["Si", 0.5923, 0.13, 0.6273], ["Ta", 0.4599, 0.944, 0.6639], ["O", 0.0981, 0.1024, 0.6626], ["O", 0.5789, 0.3465, 0.9921], ["O", 0.9279, 0.5358, 0.2709], ["Si", 0.9608, 0.4005, 0.8144], ["Si", 0.8518, 0.4637, 0.026], ["O", 0.3631, 0.3082, 0.1335], ["Si", 0.1083, 0.0134, 0.7624], ["Si", 0.6444, 0.2, 0.2984], ["Ta", 0.9277, 0.8324, 0.3507], ["O", 0.8753, 0.4297, 0.8994], ["O", 0.3902, 0.167, 0.4826], ["O", 0.5619, 0.0534, 0.5174], ["O", 0.4398, 0.9977, 0.347], ["O", 0.6927, 0.0799, 0.6866], ["Si", 0.5588, 0.5601, 0.4239], ["O", 0.5196, 0.7389, 0.8729], ["O", 0.9881, 0.2692, 0.8056], ["Si", 0.6117, 0.4716, 0.9999], ["Si", 0.7796, 0.027, 0.767], ["O", 0.3928, 0.8804, 0.782], ["O", 0.7879, 0.0247, 0.0877], ["O", 0.9255, 0.4424, 0.6926], ["O", 0.1256, 0.7424, 0.566], ["Si", 0.1999, 0.5809, 0.1494], ["Si", 0.4793, 0.0967, 0.4239], ["O", 0.8955, 0.3645, 0.1027], ["Si", 0.4927, 0.0558, 0.0114], ["Si", 0.8667, 0.2383, 0.083], ["O", 0.5884, 0.6579, 0.5091], ["O", 0.6065, 0.5896, 0.307], ["O", 0.8382, 0.9332, 0.6999], ["O", 0.5862, 0.1342, 0.008], ["O", 0.0675, 0.5924, 0.4077], ["O", 0.7313, 0.4747, 0.0301], ["O", 0.2566, 0.6851, 0.1036], ["O", 0.3141, 0.1285, 0.2365], ["Si", 0.9508, 0.1592, 0.866], ["Si", 0.6343, 0.7276, 0.6128], ["O", 0.0953, 0.8904, 0.7228], ["O", 0.7117, 0.0897, 0.278], ["O", 0.7773, 0.3607, 0.5694], ["O", 0.8291, 0.8178, 0.0164], ["O", 0.929, 0.7411, 0.2124], ["Si", 0.5925, 0.6337, 0.1829], ["O", 0.1953, 0.2339, 0.4968], ["Si", 0.3308, 0.6067, 0.3549], ["Si", 0.726, 0.7499, 0.0375], ["O", 0.946, 0.7618, 0.6569], ["Si", 0.1477, 0.6288, 0.5014], ["O", 0.4805, 0.3644, 0.7511], ["Si", 0.3857, 0.0199, 0.228], ["O", 0.6271, 0.2637, 0.1842], ["O", 0.3679, 0.9484, 0.5601], ["O", 0.6578, 0.8654, 0.0414], ["O", 0.5108, 0.9525, 0.932], ["Si", 0.8158, 0.0592, 0.215], ["O", 0.3894, 0.1157, 0.9602], ["O", 0.8789, 0.9655, 0.276], ["Si", 0.6696, 0.3353, 0.5064], ["O", 0.5621, 0.8359, 0.6324], ["O", 0.3209, 0.328, 0.8995], ["O", 0.7062, 0.6806, 0.9251], ["O", 0.4372, 0.5494, 0.3992], ["Ta", 0.1027, 0.2442, 0.6076], ["O", 0.4713, 0.0301, 0.1375], ["O", 0.261, 0.6234, 0.4597], ["O", 0.0826, 0.6061, 0.1625], ["Si", 0.4484, 0.8439, 0.8985], ["O", 0.8469, 0.13, 0.8022], ["O", 0.2182, 0.0316, 0.8227], ["Si", 0.3126, 0.271, 0.477], ["O", 0.1866, 0.2902, 0.17], ["O", 0.3528, 0.7202, 0.2977], ["O", 0.3112, 0.3153, 0.3518], ["O", 0.9099, 0.4846, 0.4797], ["Ta", 0.1483, 0.5259, 0.7454], ["O", 0.5007, 0.0936, 0.7035], ["O", 0.3389, 0.3603, 0.5709], ["Si", 0.0663, 0.7705, 0.6771], ["O", 0.5792, 0.5304, 0.8856], ["O", 0.151, 0.3525, 0.6966], ["O", 0.942, 0.1826, 0.9951], ["O", 0.6039, 0.4456, 0.4757]]}, "run_times": ["r²SCAN and HSE06 on the channel's crystal in our DFT code (8 atoms): 64 s on 16 vCPUs (AMD EPYC).", "melt, quench and vibrations of the glass with PET-MAD, 6 runs (124 atoms): 1,035 to 2,204 s each on 4 vCPUs (AMD EPYC, Intel Xeon).", "r²SCAN relaxation of the glass in our DFT code, 6 runs (124 atoms): 179 to 843 s each on 16 vCPUs (AMD EPYC).", "levels of the glass in our DFT code, once with HSE06 and twice with dielectric-dependent PBE0, 6 runs (124 atoms): 319 to 1,192 s each on 16 vCPUs (AMD EPYC, Intel Xeon).", "melt and quench of the insulator on the channel with PET-MAD, 10 runs (255 atoms): 961 to 4,937 s each on 16 vCPUs (AMD EPYC, Intel Xeon).", "r²SCAN relaxation of the stack in our DFT code, 10 runs (255 atoms): 377 to 817 s each on 16 vCPUs (AMD EPYC, Intel Xeon)."]}